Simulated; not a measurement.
{"material": "amorphous SiO₂/largely crystalline HfO₂ with an oxide layer of 75% Tm and 25% In", "family": "dipole layers between amorphous silica and largely crystalline hafnia", "design": {"dopant": "Tm", "codopant": "In", "share": 25}, "added_cations_1e14_per_cm2": {"In": 1.81, "Tm": 5.44}, "method": "Learned potentials made this structure. NEP89 quenched the two films, and PET-MAD relaxed them, and then, with every mass set to 25 u, melted the middle of the stack at 5000 K, held it at 3200 K for 4.5 ps, cooled it to 1400 K in 9 ps and then to 100 K, and relaxed it. r²SCAN in our DFT code at 500 eV (PAW, Γ point, dipole correction) then relaxed it for up to 12 steps, towards 0.12 eV/Å. Atoms tagged 0 stayed where the potentials put them, and those tagged 2 moved as one body. The undoped stacks' and crystalline oxides' values were calculated beforehand in our DFT code, with the same PAW files. A threshold shift is the vacuum step of a blank, which is the same stack with a layer of HfO₂, less this stack's. The learned potential is poor for open 4f shells, so it melted Lu in place of Tm, and only the DFT relaxation tells the two apart. There Tm is trivalent, with its 4f electrons held in the core, so their levels are left out of the gap.", "check_against_measurements": "This method missed its check: for six elements, differences between mean shifts were 0.32 V off, where 0.25 was allowed and predicting no change gives 0.44. That supports a large change's direction, and not its size. The other quantities are unchecked. No measured shift was compared for In. No measured shift was compared for Tm.", "limits": "There is no silicon channel, gate metal or fixed charge, and the layer was put at the interface by hand. The potentials have no explicit long-range electrostatics. PET-MAD's energies favour large dipoles more than r²SCAN's do, so it probably exaggerates differences between layers. The slab's free faces can set its gap. The melt's height is fixed by an assumed volume for each oxide, which the added thickness mostly repeats.", "note": "This is one small glass. Its step scatters from glass to glass by 0.6 to 1.2 V, depending on the layer, so only the mean of many is a prediction. A state's shares are as our DFT code divides it among the atoms, and another division would give other shares.", "caution": "Some of these results are doubtful; see the notes after them.", "zero_of_the_shifts": "The blank only adds HfO₂ to HfO₂, which should shift nothing, yet its vacuum step lies 0.26 ± 0.05 V from that of the stack with no layer, for an unknown cause. So the zero of these shifts is unsure by about that much, and those from the blank were mostly more negative than the measured ones. This layer's mean shift is negative from the blank and positive from the stack with no layer, so the calculation doesn't show which way it moves a threshold.", "threshold_shift_of_all_cells_V": {"mean": -0.171, "standard_error": 0.075, "cells": 128, "mean_from_the_stack_with_no_layer": 0.094}, "r2SCAN": {"vacuum_step_hafnia_less_silica_eV": -1.647, "slab_gap_eV": 3.928, "highest_filled_state_shares": {"Si": 0.01, "O": 0.93, "Hf": 0.0, "Tm": 0.04, "In": 0.02}, "lowest_empty_state_shares": {"Si": 0.0, "O": 0.49, "Hf": 0.29, "Tm": 0.02, "In": 0.21}, "threshold_shift_V": -0.266, "largest_force_left_eV_per_angstrom": 0.11, "dopants": {"In": {"effective_coordination_number": 4.2, "oxygen_bond_angstrom": 2.058, "share_of_its_oxygens_on_Si": 0.11, "share_of_its_oxygens_on_Hf": 0.67}, "Tm": {"effective_coordination_number": 4.99, "oxygen_bond_angstrom": 2.216, "share_of_its_oxygens_on_Si": 0.5, "share_of_its_oxygens_on_Hf": 0.54}}, "Si_O_Si_bridges": 42, "oxygens_on_one_Si": 13, "O_O_bonds": 0}, "structure_from_the_learned_potentials": {"cell_angstrom": [10.5, 10.5, 29.0], "elements": "Si Si O O O O Si Si O Si Si Si O O Si O O O O O Si Si Si O Si Si O O Si Si O Si O O O O O Si Si O O O O O O O O O O O Si O Si O O O Si O O O Si O O O O O O O O Si Si O O O O O O O O Hf Hf O Hf Hf O O Hf O O Hf Hf O O O Hf O O O O O O O Hf O O Hf Hf Hf Hf O O Hf Hf O O O Hf Hf O O O O O O Hf O O Hf Hf O O O O Hf O O Hf O O O Hf O Hf O O Tm In Tm O Tm O O O In O O Tm O O O Tm O Tm O", "tags": "01010001011101111101010101100000111011110001101110110101101000011001101012222211222222211221121212121111111222211221222111212212121221111122111111111111111111111111", "positions_angstrom": [[0.085, 1.847, 6.317], [1.074, 8.194, 9.335], [5.733, 1.923, 8.98], [0.832, 1.472, 14.641], [9.48, 2.924, 5.686], [9.494, 8.159, 6.257], [8.336, 3.964, 6.313], [10.482, 1.164, 13.027], [6.788, 7.422, 6.027], [4.398, 3.301, 11.475], [5.706, 1.025, 10.401], [1.798, 9.42, 12.019], [6.843, 3.628, 5.738], [3.325, 3.64, 12.581], [4.661, 8.853, 11.039], [9.219, 0.482, 13.936], [5.883, 8.525, 12.032], [8.544, 1.429, 9.272], [8.656, 5.58, 6.209], [7.733, 8.213, 13.913], [0.212, 9.227, 6.608], [9.992, 3.97, 11.612], [4.4, 2.756, 8.585], [10.379, 2.803, 12.727], [8.275, 7.118, 6.689], [8.742, 7.815, 9.754], [1.488, 9.256, 10.458], [4.267, 8.167, 5.246], [3.259, 9.254, 5.996], [3.869, 7.798, 8.364], [1.657, 8.867, 5.885], [5.261, 3.991, 5.999], [4.7, 2.725, 15.474], [8.073, 7.355, 11.18], [9.736, 0.625, 11.568], [4.216, 2.88, 5.374], [4.912, 10.158, 10.121], [8.608, 0.779, 15.465], [7.127, 7.614, 12.508], [3.833, 3.462, 9.934], [1.594, 2.156, 5.768], [10.28, 0.24, 6.121], [2.362, 7.375, 8.792], [4.592, 7.76, 9.828], [1.462, 0.411, 12.59], [8.092, 7.309, 8.309], [5.853, 4.029, 11.716], [4.806, 1.724, 11.562], [8.223, 0.701, 18.225], [3.715, 9.208, 7.567], [6.998, 4.607, 12.689], [8.642, 9.422, 9.809], [5.203, 6.975, 5.925], [8.496, 4.458, 12.088], [8.313, 3.641, 7.893], [9.315, 9.916, 16.163], [8.584, 0.388, 10.493], [0.012, 2.103, 7.919], [10.295, 7.291, 9.779], [4.516, 6.73, 7.365], [3.172, 1.799, 6.045], [5.078, 5.465, 5.299], [3.427, 1.845, 7.656], [0.592, 5.104, 11.702], [9.888, 3.515, 10.072], [3.462, 0.288, 5.489], [4.916, 3.97, 7.612], [1.312, 8.932, 15.562], [7.103, 0.654, 11.113], [9.313, 2.744, 8.787], [1.401, 4.398, 16.733], [0.502, 9.185, 8.227], [0.242, 0.664, 17.922], [4.275, 4.214, 21.941], [1.799, 2.459, 23.699], [4.608, 5.964, 23.753], [9.858, 2.457, 23.754], [1.799, 5.961, 23.7], [4.841, 9.192, 16.192], [9.318, 6.186, 18.059], [3.165, 9.461, 22.226], [7.048, 9.462, 23.698], [5.753, 7.71, 23.328], [0.501, 4.206, 23.329], [4.275, 0.712, 21.942], [1.748, 7.712, 21.74], [0.5, 7.707, 23.327], [5.675, 6.002, 19.971], [3.222, 0.625, 15.277], [0.504, 0.707, 23.329], [8.416, 9.46, 22.226], [0.434, 9.473, 19.823], [8.21, 6.106, 19.942], [9.528, 0.708, 21.941], [1.595, 0.714, 19.594], [6.998, 7.707, 21.741], [0.862, 8.358, 12.82], [1.799, 9.459, 23.699], [2.928, 9.452, 20.087], [7.049, 5.962, 23.7], [0.215, 2.416, 19.914], [9.016, 2.252, 16.114], [7.012, 4.413, 19.6], [7.172, 4.027, 14.212], [5.638, 4.29, 18.108], [1.473, 7.632, 19.542], [1.612, 4.043, 19.616], [3.164, 5.963, 22.226], [5.75, 0.71, 23.328], [4.607, 9.46, 23.753], [7.046, 2.459, 23.698], [4.218, 9.434, 18.479], [5.115, 0.818, 16.051], [9.858, 5.958, 23.751], [1.748, 4.21, 21.743], [0.396, 5.781, 19.451], [8.414, 2.457, 22.227], [8.415, 5.958, 22.226], [4.605, 2.464, 23.754], [2.667, 0.192, 17.868], [0.859, 3.206, 17.713], [4.886, 6.249, 16.262], [9.525, 4.206, 21.942], [7.799, 2.53, 19.998], [3.165, 2.462, 22.226], [6.998, 0.709, 21.742], [5.6, 9.454, 19.968], [5.75, 4.211, 23.33], [9.412, 2.345, 18.304], [6.995, 4.212, 21.743], [6.993, 0.608, 15.43], [1.748, 0.712, 21.741], [9.526, 7.709, 21.939], [6.807, 7.796, 19.702], [0.066, 7.818, 18.004], [5.46, 7.721, 18.177], [9.435, 9.526, 18.388], [2.839, 2.442, 20.037], [4.276, 7.712, 21.939], [9.858, 9.458, 23.753], [1.414, 0.276, 16.149], [8.588, 4.214, 18.253], [4.322, 5.972, 18.432], [8.239, 9.325, 20.087], [2.929, 7.688, 18.038], [9.878, 8.491, 14.38], [1.341, 6.172, 13.188], [5.881, 4.411, 15.934], [0.078, 5.365, 16.66], [9.163, 4.642, 15.056], [2.967, 6.613, 14.163], [9.994, 6.363, 14.231], [8.002, 7.929, 17.906], [6.724, 0.688, 19.645], [7.824, 5.822, 16.286], [3.397, 9.054, 12.065], [3.166, 7.809, 15.725], [6.579, 6.153, 12.937], [2.621, 4.856, 17.737], [2.928, 5.901, 20.055], [2.786, 2.525, 14.242], [5.29, 0.731, 18.035], [6.582, 7.706, 16.178], [1.754, 4.063, 15.23]]}, "structure_after_r2SCAN": {"cell_angstrom": [10.5, 10.5, 29.0], "elements": "Si Si O O O O Si Si O Si Si Si O O Si O O O O O Si Si Si O Si Si O O Si Si O Si O O O O O Si Si O O O O O O O O O O O Si O Si O O O Si O O O Si O O O O O O O O Si Si O O O O O O O O Hf Hf O Hf Hf O O Hf O O Hf Hf O O O Hf O O O O O O O Hf O O Hf Hf Hf Hf O O Hf Hf O O O Hf Hf O O O O O O Hf O O Hf Hf O O O O Hf O O Hf O O O Hf O Hf O O Tm In Tm O Tm O O O In O O Tm O O O Tm O Tm O", "tags": "01010001011101111101010101100000111011110001101110110101101000011001101012222211222222211221121212121111111222211221222111212212121221111122111111111111111111111111", "positions_angstrom": [[0.085, 1.847, 6.317], [1.102, 8.221, 9.33], [5.733, 1.923, 8.98], [0.908, 1.35, 14.496], [9.48, 2.924, 5.686], [9.494, 8.159, 6.257], [8.336, 3.964, 6.313], [10.567, 1.122, 12.925], [6.788, 7.422, 6.027], [4.517, 3.359, 11.379], [5.783, 1.059, 10.409], [1.938, 9.493, 11.91], [6.843, 3.628, 5.738], [3.576, 3.797, 12.564], [4.773, 8.849, 11.014], [9.356, 0.254, 13.737], [5.94, 8.431, 12.041], [8.535, 1.401, 9.202], [8.656, 5.58, 6.209], [7.837, 7.976, 13.831], [0.212, 9.227, 6.608], [10.093, 3.951, 11.568], [4.4, 2.756, 8.585], [10.342, 2.803, 12.758], [8.275, 7.118, 6.689], [8.749, 7.808, 9.745], [1.633, 9.323, 10.355], [4.267, 8.167, 5.246], [3.259, 9.254, 5.996], [3.869, 7.798, 8.364], [1.657, 8.867, 5.885], [5.261, 3.991, 5.999], [4.776, 2.439, 15.205], [8.062, 7.215, 11.105], [9.864, 0.703, 11.422], [4.216, 2.88, 5.374], [5.144, 10.127, 10.109], [8.652, 0.49, 15.229], [7.152, 7.457, 12.441], [3.816, 3.482, 9.908], [1.594, 2.156, 5.768], [10.28, 0.24, 6.121], [2.362, 7.375, 8.792], [4.604, 7.76, 9.821], [1.612, 0.529, 12.402], [8.092, 7.309, 8.309], [6.056, 3.96, 11.406], [4.8, 1.744, 11.533], [8.346, 0.389, 17.977], [3.715, 9.208, 7.567], [7.092, 4.503, 12.516], [8.583, 9.407, 9.903], [5.203, 6.975, 5.925], [8.669, 4.592, 12.092], [8.313, 3.641, 7.893], [9.283, 9.602, 15.92], [8.614, 0.423, 10.472], [0.012, 2.103, 7.919], [10.321, 7.346, 9.826], [4.516, 6.73, 7.365], [3.172, 1.799, 6.045], [5.078, 5.465, 5.299], [3.427, 1.845, 7.656], [0.82, 4.943, 11.531], [9.868, 3.482, 10.071], [3.462, 0.288, 5.489], [4.916, 3.97, 7.612], [1.396, 8.741, 15.406], [7.188, 0.807, 11.174], [9.313, 2.744, 8.787], [1.54, 4.066, 16.426], [0.502, 9.185, 8.227], [0.346, 0.344, 17.648], [4.378, 3.903, 21.641], [1.901, 2.148, 23.398], [4.71, 5.653, 23.452], [9.96, 2.146, 23.453], [1.901, 5.65, 23.399], [4.964, 8.934, 15.964], [9.415, 5.845, 17.743], [3.267, 9.15, 21.925], [7.15, 9.151, 23.397], [5.855, 7.399, 23.027], [0.604, 3.895, 23.028], [4.378, 0.401, 21.642], [1.85, 7.4, 21.44], [0.603, 7.396, 23.027], [5.78, 5.689, 19.684], [3.326, 0.332, 14.958], [0.606, 0.396, 23.028], [8.518, 9.149, 21.925], [0.56, 9.15, 19.515], [8.315, 5.79, 19.636], [9.63, 0.397, 21.64], [1.704, 0.411, 19.306], [7.1, 7.396, 21.44], [1.017, 8.406, 12.677], [1.901, 9.148, 23.398], [3.048, 9.156, 19.797], [7.152, 5.651, 23.4], [0.334, 2.126, 19.602], [9.065, 1.947, 15.881], [7.109, 4.102, 19.3], [7.236, 3.73, 13.933], [5.742, 4.007, 17.799], [1.578, 7.299, 19.238], [1.718, 3.722, 19.308], [3.266, 5.652, 21.926], [5.853, 0.399, 23.028], [4.709, 9.149, 23.452], [7.148, 2.148, 23.397], [4.349, 9.147, 18.217], [5.195, 0.542, 15.784], [9.961, 5.647, 23.45], [1.85, 3.899, 21.442], [0.502, 5.433, 19.139], [8.517, 2.146, 21.926], [8.517, 5.647, 21.925], [4.707, 2.152, 23.454], [2.822, -0.045, 17.595], [1.03, 2.827, 17.366], [4.964, 5.993, 15.982], [9.628, 3.895, 21.642], [7.913, 2.229, 19.716], [3.267, 2.151, 21.925], [7.1, 0.398, 21.441], [5.73, 9.154, 19.685], [5.852, 3.9, 23.029], [9.514, 2.038, 17.998], [7.097, 3.9, 21.442], [7.045, 0.366, 15.12], [1.85, 0.401, 21.44], [9.628, 7.398, 21.638], [6.92, 7.479, 19.406], [0.165, 7.471, 17.714], [5.558, 7.424, 17.908], [9.547, 9.193, 18.099], [2.956, 2.131, 19.753], [4.379, 7.401, 21.639], [9.96, 9.146, 23.452], [1.565, 0.09, 15.927], [8.674, 3.895, 17.963], [4.427, 5.682, 18.144], [8.359, 8.999, 19.795], [3.032, 7.41, 17.757], [10.033, 8.288, 14.201], [1.619, 6.039, 12.954], [5.947, 4.147, 15.635], [0.17, 4.969, 16.356], [9.321, 4.399, 14.661], [3.277, 6.682, 13.706], [10.274, 6.181, 14.007], [8.107, 7.606, 17.617], [6.835, 0.396, 19.358], [7.954, 5.538, 15.963], [3.535, 9.197, 12.013], [3.301, 7.623, 15.459], [6.573, 6.0, 12.886], [2.72, 4.561, 17.463], [3.032, 5.616, 19.763], [2.95, 2.254, 13.889], [5.412, 0.458, 17.761], [6.726, 7.42, 15.887], [2.002, 3.859, 14.927]]}, "notes_on_the_results": {"known_limit": "Where our DFT code holds a lanthanide's 4f shell in the core, it uses pslibrary's PAW files with an added f projector. That projector was set by agreement with VASP, so a repeat in VASP isn't wholly independent. "}, "run_times": ["melt and quench of 2 cells with the learned potential PET-MAD, 64 runs (164 atoms): 2,062 to 6,628 s each on 4 vCPUs (AMD EPYC, Intel Xeon).", "r²SCAN relaxation in our DFT code, 128 runs (164 atoms): 166 to 1,168 s each on 16 vCPUs (AMD EPYC, Intel Xeon).", "HSE06 single point in our DFT code, 4 runs (164 atoms): 522 to 1,091 s each on 16 vCPUs (AMD EPYC, Intel Xeon)."]}